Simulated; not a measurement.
{"formula": "FeNi7", "space_group": "Fm-3m", "property": "orbital make-up of the electronic states", "method": {"name": "r²SCAN, with Löwdin's projections of the states", "program": "our DFT code", "known_error": "In our tests on 61 crystals, our DFT code and VASP agreed within 0.05 eV on a centre and 1 point on a share nine times in ten, but another choice of orbitals often changes a share by 10 to 60% of itself, and typically moves a centre by 0.1 eV, or by 0.3 for an early metal's d and 0.7 for a metal's p."}, "notes": ["Our DFT code projects the states on free atoms' orbitals, made orthogonal by Löwdin's method, and our own script averages over energy, so counts and shares are approximate.", "A shell's centre is the mean energy of the middle 80% of its filled states, over all its element's atoms, and its marks are the means around their 10% and 90% points. Its count includes its share of the bonds, so a formally empty shell has one too.", "Energies are from the Fermi level, and states are counted down to −12 eV. A shell may have gaps between its marks, so its centre is a mean and needn't be a level. Weight in a distant band can pull a mark far out, and the centre too.", "Densities of states are of both spins, and are converged to about 5%, except beside narrow peaks and in dips. Those at the Fermi level are averaged over about 0.1 eV, so beside a steep edge they take in its tail.", "The rest of the states lies in shells that aren't named, such as most elements' outer s, or in no orbital, as between the atoms. Most metals' empty p shells aren't projected on, so their neighbours' counts and shares take in part of that weight.", "The remaining notes are on the crystal's structure and ground state.", "r²SCAN puts the magnetic metals Cr, Fe and Co too low in energy beside many of their compounds, so one that has been made can seem unstable, most of all where that element is among its competing phases.", "r²SCAN can give a metal moments that are too large, or that the real one lacks, and can choose the wrong order."], "structure": {"cell": {"a": 6.991}, "sites": [["Fe", "4a", 0, 0, 0], ["Ni", "4b", 0.5, 0.5, 0.5], ["Ni", "24d", 0, 0.25, 0.25]], "relaxed_in": "r²SCAN", "starting_structure": "a calculated one from the Alexandria database"}, "values": {"filled_shells": {"Fe 3d": {"electrons_per_atom": 6.6, "centre_eV": -3.67, "lower_mark_eV": -5.5, "upper_mark_eV": -1.3}, "Ni 3d": {"electrons_per_atom": 8.8, "centre_eV": -2.4, "lower_mark_eV": -4.4, "upper_mark_eV": -0.9}}, "states_at_the_fermi_level_per_eV_per_atom": 0.85, "mean_states_per_eV_per_atom_in_ranges_from_the_fermi_level": {"−1.5 to 0 eV": 1.56, "−0.3 to 0 eV": 0.93, "0 to 0.3 eV": 0.89, "0 to 1.5 eV": 0.81}, "shares_at_the_fermi_level_percent": {"Ni 3d": 84, "Fe 3d": 5, "the rest": 11}, "states_at_the_fermi_level_per_eV_per_atom_of_its_element": {"Fe 3d": 0.33, "Ni 3d": 0.82}}, "ground_state": {"method": "r²SCAN", "program": "our DFT code", "energy_above_hull_meV_per_atom": 17, "magnetic_order": "ferromagnetic"}, "notes_on_the_results": {"notes": ["Within 1.5 eV of the Fermi level the density of states, per eV and atom and averaged over about 0.1 eV, is highest (3.03) at −1.35 eV. Within 1.5 eV of the Fermi level it is lowest (0.45) at the upper end of that range."]}, "run_times": {"this_property": ["Our DFT code, r²SCAN single point with density of states (8 atoms, 9×9×9 k-mesh, 16×16×16 k-mesh for the density of states, spin-polarised): 12 s on 16 vCPUs (AMD EPYC)."]}}